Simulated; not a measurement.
{"formula": "C13H11ClO3S", "space_group": "P-1", "property": "band gap", "method": {"name": "HSE06, without phonons or spin–orbit coupling, but for the values that name the coupling", "program": "dft", "known_error": "In our tests on crystals of molecules or rare-gas atoms, HSE06's gap was 2 to 4.6 eV narrower than our G₀W₀'s and 3.8 narrower than one measured band gap, though 0.3 above one edge of absorption."}, "notes": ["Coordinates of k are in the reciprocal axes of the conventional cell."], "structure": {"cell": {"a": 7.328, "b": 8.495, "c": 9.811, "alpha": 93.37, "beta": 97.45, "gamma": 95.63}, "sites": [["C", "2i", 0.0284, 0.2737, 0.0249], ["C", "2i", 0.0195, 0.6252, 0.7475], ["C", "2i", 0.0912, 0.3081, 0.1653], ["C", "2i", 0.15, 0.2018, 0.9323], ["C", "2i", 0.149, 0.6919, 0.027], ["C", "2i", 0.1961, 0.5931, 0.8024], ["C", "2i", 0.1905, 0.8925, 0.4003], ["C", "2i", 0.2122, 0.0393, 0.4739], ["C", "2i", 0.2622, 0.6262, 0.9417], ["C", "2i", 0.2687, 0.7644, 0.4566], ["C", "2i", 0.3108, 0.0593, 0.6053], ["C", "2i", 0.3667, 0.7846, 0.5883], ["C", "2i", 0.3867, 0.9313, 0.663], ["H", "2i", 0.0304, 0.4032, 0.3608], ["H", "2i", 0.1242, 0.072, 0.9238], ["H", "2i", 0.1142, 0.8789, 0.2976], ["H", "2i", 0.1247, 0.2417, 0.8285], ["H", "2i", 0.153, 0.1398, 0.4296], ["H", "2i", 0.2299, 0.2851, 0.2064], ["H", "2i", 0.2, 0.7145, 0.1359], ["H", "2i", 0.2585, 0.6501, 0.3995], ["H", "2i", 0.2961, 0.2323, 0.9712], ["H", "2i", 0.3326, 0.1735, 0.6628], ["H", "2i", 0.3987, 0.5992, 0.9836], ["O", "2i", 0.2241, 0.4319, 0.5742], ["O", "2i", 0.4587, 0.6632, 0.6457], ["O", "2i", 0.4763, 0.4305, 0.7692], ["S", "2i", 0.3377, 0.511, 0.6934], ["Cl", "2i", 0.4882, 0.043, 0.1738]], "relaxed_in": "r²SCAN+rVV10", "starting_structure": "a measured one from the Crystallography Open Database"}, "values": {"band_gap_eV": 4.48, "gap_type": "indirect", "valence_top_at": "zone-boundary point k = (0.5, 0, −0.5)", "conduction_bottom_at": "zone-boundary point k = (0.5, 0, 0)", "least_direct_gap_eV": 4.52, "least_direct_gap_at": "zone-boundary point k = (0.5, 0, 0)", "band_gap_with_spin_orbit_eV": 4.48}, "ground_state": {"method": "r²SCAN+rVV10", "program": "dft", "energy_above_hull_meV_per_atom": 241, "band_gap_eV": 3.74, "magnetic_order": "none"}, "notes_on_the_results": {"notes": ["Spin–orbit coupling doesn't change the gap in r²SCAN on this structure, and so is taken not to change HSE06's.", "The remaining notes are on the crystal's structure and ground state.", "Its volume ends 8% smaller than in the measured structure from which it began. The calculation leaves out thermal and zero-point expansion."]}, "run_times": {"this_property": ["HSE06 single point with band energies (58 atoms, 12 k-points, bands at 6 k-points): 54 s on 32 vCPUs (Intel Xeon).", "r²SCAN single point, 2 runs (58 atoms): 7 s (20 k-points) and 17 s (72 k-points) on 16 vCPUs (AMD EPYC).", "r²SCAN single point with band energies, 2 runs (58 atoms, 20 k-points): 19 s (bands at 53 k-points) and 27 s (bands at 95 k-points) on 16 vCPUs (AMD EPYC).", "r²SCAN+SOC single point with band energies (58 atoms, 20 k-points, with a search for the band edges over many further k-points): 27 s on 16 vCPUs (AMD EPYC).", "Together these used 55 vCPU-minutes.", "Of these, the runs added for a study of the band edges with spin–orbit coupling (methods run: r²SCAN, r²SCAN+SOC) used 26 vCPU-minutes.", "A calculation may also rest on runs that weren't added for it."]}}